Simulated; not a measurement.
{"formula": "Ca2Pt3O8", "space_group": "R-3m", "property": "effective masses", "method": {"name": "r²SCAN without spin–orbit coupling or phonons, as the bare bands' conductivity masses, averaged over each edge's carriers at 300 K", "program": "The DFT code and BoltzTraP2 26.3.1"}, "notes": ["A carrier's mass is the harmonic mean over directions.", "The distance to the next band is the least at one k-point, among the states within 0.1 eV of the edge.", "Spin–orbit coupling on its heavy atoms can change the masses markedly.", "Coordinates of k are in the reciprocal axes of the conventional cell.", "The remaining notes are on the crystal's structure and ground state.", "In our tests on compounds of Rh, Ir, Pd, Pt or Au with oxygen or a halogen, the gap in r²SCAN was typically 30 to 50% narrower than HSE06's, which may itself be too wide."], "caution": "Some of these results are doubtful; see the notes after them.", "structure": {"cell": {"a": 6.223, "c": 15.366}, "sites": [["Ca", "6c", 0, 0, 0.3548], ["Pt", "9d", 0.5, 0, 0.5], ["O", "6c", 0, 0, 0.1045], ["O", "18h", 0.149, 0.851, 0.2377]], "relaxed_in": "r²SCAN", "starting_structure": "a measured one from the Crystallography Open Database"}, "values": {"electron_mass_mₑ": 1.7, "electron_masses_by_direction_mₑ": {"in the ab plane": 1.8, "along c": 1.6}, "electron_density_of_states_mass_mₑ": 5.9, "effective_density_of_conduction_states_at_300_K_per_cm3": 3.6e+20, "conduction_bottom_at": "near k = (0, 0.38, 0.11)", "distance_to_the_next_conduction_band_eV": 0.43, "hole_mass_mₑ": 3.4, "hole_masses_by_direction_mₑ": {"in the ab plane": 3.6, "along c": 3.0}, "hole_density_of_states_mass_mₑ": 3.2, "effective_density_of_valence_states_at_300_K_per_cm3": 1.5e+20, "valence_top_at": "Γ", "distance_to_the_next_valence_band_eV": 0.77}, "ground_state": {"method": "r²SCAN", "program": "dft", "energy_above_hull_meV_per_atom": 0, "magnetic_order": "none"}, "notes_on_the_results": {"notes": ["The gap of these bands, 1.44 eV, is well under HSE06's with spin–orbit coupling, 2.98, so their edges may be other states than the real ones, or have other shapes.", "The remaining notes are on the crystal's structure and ground state.", "Learned potentials relaxed some other structures of this formula and put them higher, and DFT didn't calculate them, so one may still be lower."], "on_the_method": {"known_error": "We have no test on bands as narrow as its holes', whose masses depend strongly on the functional, and whose real carriers often hop as small polarons."}}, "run_times": {"this_property": ["r²SCAN single point with band energies (13 atoms, 4×4×4 k-mesh, bands at 44 k-points): 7 s on 4 vCPUs (AMD EPYC).", "r²SCAN single point with band energies, 4 runs (13 atoms, 4×4×4 k-mesh): from 9 s (bands at 242 k-points) to 20 s (bands at 260 k-points) on 16 vCPUs, summing to 56 s.", "BoltzTraP2, band interpolation and Boltzmann transport (13 atoms, 3 bands, 506 irreducible k-points): 4 s on 4 vCPUs (Intel Xeon).", "Together these used 16 vCPU-minutes."]}}